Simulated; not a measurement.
{"formula": "MnCuAu5", "space_group": "P4/mmm", "property": "altermagnetism and spin splitting", "method": {"name": "r²SCAN", "program": "dft", "known_error": "Its classing of a given order agreed with a second analysis for all 137 antiferromagnets in our tests, so it is as sure as the calculated order and structure."}, "notes": ["In the calculated order, spins are opposed in half of the Mn–Mn pairs at 4.11 Å and in all at 5.81 Å. The real crystal's pattern can be another.", "The values leave out spin–orbit coupling.", "The remaining notes are on the crystal's structure and ground state.", "r²SCAN can give a metal moments that are too large, or that the real one lacks, and can choose the wrong order."], "values": {"is_altermagnet": false, "largest_spin_moment_within_a_sphere_μB": 4.39}, "structure": {"cell": {"a": 4.11, "c": 7.094}, "sites": [["Mn", "1a", 0, 0, 0], ["Cu", "1d", 0.5, 0.5, 0.5], ["Au", "1c", 0.5, 0.5, 0], ["Au", "4i", 0, 0.5, 0.2812]], "relaxed_in": "r²SCAN", "starting_structure": "a calculated one from the Alexandria database"}, "ground_state": {"method": "r²SCAN", "program": "dft", "energy_above_hull_meV_per_atom": 45, "magnetic_order": "antiferromagnetic"}, "notes_on_the_results": {"notes": ["It isn't an altermagnet, since a translation takes one spin's atoms to the other's, which makes the two spins' bands the same at every k-point. None of the orders that were searched is one."]}}